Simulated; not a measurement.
{"formula": "BiGaIr2S6", "space_group": "P2_1/m", "property": "point defect", "of": {"defect": "N on S's site", "site": ["S", "2e", 0.0499, 0.25, 0.7963]}, "method": {"name": "r²SCAN supercell at one k-point, searched from several starting structures in PBEsol, corrected for its size, and set against HSE06's band edges", "program": "VASP 6.6.1, with our DFT code for the band edges and the permittivity, and pydefect 0.10.1 for the correction", "known_error": "Twenty-four acceptors' levels were 0.26 eV from measured ones on average, and mostly too deep; formation energies were 0.5 eV off for Schottky and Frenkel pairs, nearly all in halides, and a like calculation of neutral oxygen vacancies was 0.8 eV off."}, "notes": ["This method can miss carriers that trap themselves on low-spin Co in its oxides, so it may miss one on Ir here, and a shallow level may in truth be deep.", "N₂ is taken as no richer than at 1000 K and 1 bar, and all else is at 0 K.", "Only the nearest neighbours are listed, so longer bonds may be left out."], "caution": "The crystal's structure or ground state is in some doubt; see the notes after the results.", "structure": {"cell": {"a": 10.56, "b": 3.683, "c": 11.565, "beta": 116.24}, "sites": [["Bi", "2e", 0.0995, 0.25, 0.372], ["Ga", "2e", 0.6623, 0.25, 0.9211], ["Ir", "2e", 0.2516, 0.25, 0.7526], ["Ir", "2e", 0.4572, 0.25, 0.3532], ["S", "2e", 0.0499, 0.25, 0.7963], ["S", "2e", 0.2537, 0.25, 0.1446], ["S", "2e", 0.4587, 0.25, 0.7228], ["S", "2e", 0.6322, 0.25, 0.5699], ["S", "2e", 0.6399, 0.25, 0.107], ["S", "2e", 0.8554, 0.25, 0.3917]], "relaxed_in": "r²SCAN", "starting_structure": "a calculated one from the Open Quantum Materials Database"}, "values": {"host_band_gap_eV": 1.65, "stable_charges": [0, -1], "transition_levels": [{"charges": "0/-1", "above_valence_band_eV": 0.04, "below_conduction_band_eV": 1.61, "kind": "shallow acceptor"}], "formation_energy_with_fermi_level_at_valence_band_top_eV": {"+1": 3.64, "0": 3.19, "-1": 3.23}, "formation_energy_with_fermi_level_in_mid_gap_eV": 2.4, "growth_for_these_energies": {"favours_the_defect": "most", "chemical_potentials_from_elements_at_0_K_eV": {"N": -1.03, "S": -0.78}, "in_equilibrium_with": ["the phases into which the crystal would decompose, in its place", "N₂ gas at 1000 K and 1 bar", "solid BiGa₂S₄ from the Materials Project", "solid BiIr₄S₈ (structure by analogy)", "solid BiIrS from the Materials Project", "solid Ga₃IrS₃ from our own calculations"]}}, "ground_state": {"method": "r²SCAN", "program": "our DFT code", "energy_above_hull_meV_per_atom": 28, "magnetic_order": "none"}, "notes_on_the_results": {"notes": ["Charges from +1 to −1 were calculated, in a supercell of 60 atoms whose images lie 10.6 Å apart. There, at one mean-value k-point, away from Γ, VASP relaxed twelve defect structures with PBEsol, and then, with r²SCAN, the best at each charge that the defect held. A relaxation stops, often at its first step in the second functional, once it is predicted to gain under 4 meV more in the first or 8 meV in the second, and that gain is counted. One that runs out of steps may have up to 50 meV left. The size correction (after Kumagai and Oba) uses a static permittivity of 13 to 26 by axis. Of three sites it is on the one that is lowest at a charge of −1, by 0.52 and 1.23 eV in PBEsol. Its other charges were started only there, and on another site its levels may differ. Of the six sites that S has, only three were calculated.", "Aligned by the mean electrostatic potential, HSE06's valence-band top lies 0.45 eV below r²SCAN's, and its conduction-band bottom 0.24 eV above r²SCAN's, whose gap is 0.96 eV with the supercell's settings. These values leave out spin–orbit coupling, which narrows the ground state's gap by 0.07 eV. Unless it is said below, a deep level stays put while those edges move, so its depth changes by that edge's shift.", "The level (0/−1) is shallow: no deeper state of its hole was found by a search that began in PBEsol, and a hydrogen-like model with a calculated band mass of 0.84 free-electron masses binds it by roughly 0.039 eV. No positive state was found to be stable in the gap (though the crossing (+1/−1) lies only 0.21 eV inside the valence band).", "At a charge of −1, it has 1 Ir at 2.13 Å and 2 Bi at 2.16 Å, where S had 1 Ir at 2.40 Å and 2 Bi at 2.64 Å, and lies 0.4 Å off the site.", "At a charge of +1 it or the atoms near it can rearrange, but the best such structure that was found misses being stable by 0.45 eV where it comes nearest: it has 1 S at 1.78 Å, 1 Ir at 2.23 Å and 2 Bi at 2.30 to 2.37 Å, where S had 1 Ir at 2.40 Å and 2 Bi at 2.64 Å, and lies 1.4 Å off the site, and one Bi atom has moved 1.0 Å off its site.", "These energies put the crystal 28 meV per atom above its competing phases of other formulas, which is within the functional's error, so it is taken as level with them, which narrows the chemical potentials' range or fixes them.", "The remaining notes are on the crystal's structure and ground state.", "Spin–orbit coupling narrows the gap in r²SCAN little, if at all. In our tests on such compounds of Pb, Bi or Po, that gap was typically 20 to 30% narrower than HSE06's, which may itself be too wide."]}, "run_times": {"this_property": ["Our DFT code, r²SCAN single point (20 atoms, 24 k-points): 22 s on 4 vCPUs (AMD EPYC).", "Our DFT code, r²SCAN single point (20 atoms, 100 k-points): 16 s on 16 vCPUs (AMD EPYC).", "Our DFT code, HSE06 single point with band energies (20 atoms, 48 k-points, bands at 4 k-points): 3.1 min on 32 vCPUs (AMD EPYC).", "Our DFT code, r²SCAN single point with band energies (20 atoms, 70 k-points, bands at 4 k-points): 10 s on 16 vCPUs (AMD EPYC).", "Our DFT code, r²SCAN DFPT Γ-point phonons, permittivity and Born charges with their ground state (20 atoms, 70 k-points, further k-points of its own for the field's response): 3.5 min on 16 vCPUs (AMD EPYC).", "pydefect, finite-size charge corrections, 11 runs: 2 to 3 s each on 4 vCPUs (AMD EPYC), summing to 27 s.", "Its runs, timed or not, include those on the perfect crystal, and any on an element, but not those behind its hull of competing phases."]}}